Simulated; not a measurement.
{"formula": "AgPdBrF2", "space_group": "Cmcm", "property": "band gap", "method": {"name": "HSE06, without phonons or spin–orbit coupling", "program": "dft", "known_error": "In our tests HSE06 closed several narrow gaps, of up to 0.3 eV, and an optical one of 0.75 eV. A zero can also be false where the real crystal has a lower symmetry."}, "notes": ["The calculation keeps the crystal's symmetry, so it could miss a gap that needs orbitals or charges to order, or atoms to pair.", "The remaining notes are on the crystal's structure and ground state.", "r²SCAN puts Cu's and Ag's filled d levels too high, so such a compound's gap is typically 1 to 2 eV too narrow, and can close."], "values": {"band_gap_eV": 0.0}, "structure": {"cell": {"a": 3.829, "b": 11.943, "c": 7.275}, "sites": [["Ag", "4c", 0, 0.2666, 0.25], ["Pd", "4a", 0, 0, 0], ["Br", "4c", 0, 0.5234, 0.25], ["F", "8f", 0, 0.165, 0.5446]], "relaxed_in": "r²SCAN", "starting_structure": "a calculated one from the Alexandria database"}, "ground_state": {"method": "r²SCAN", "program": "dft", "energy_above_hull_meV_per_atom": 48, "band_gap_eV": 0.0, "magnetic_order": "none"}, "notes_on_the_results": {"notes": ["The bands touch, cross or nearly do, so any gap is under 0.05 eV.", "The band edges aren't followed once the gap has closed, so how far the bands overlap or have crossed is unknown."]}, "run_times": {"this_property": ["HSE06 single point with band energies, 2 runs (10 atoms, 96 k-points): 35 s (bands at 7 k-points) and 50 s (bands at 11 k-points) on 16 vCPUs (Intel Xeon).", "HSE06 single point (10 atoms, 96 k-points): 60 s on 16 vCPUs (Intel Xeon).", "Together these used 39 vCPU-minutes."]}}